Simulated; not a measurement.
{"formula": "Pr4B4O11F2", "space_group": "C2/c", "property": "effective masses", "method": {"name": "r²SCAN without spin–orbit coupling or phonons, as the bare bands' conductivity masses, averaged over each edge's carriers at 300 K", "program": "Our DFT code and BoltzTraP2 26.3.1"}, "notes": ["A carrier's mass is the harmonic mean over directions.", "The distance to the next band is the least at one k-point, among the states within 0.1 eV of the edge.", "Real 4f levels, which are left out, can lie within the gap, and then take the place of a band edge.", "Coordinates of k are in the reciprocal axes of the conventional cell.", "The remaining notes are on the crystal's structure and ground state.", "Pr is calculated as trivalent, with its 4f electrons held in the core, so their moment and levels are left out. Its PAW file is pslibrary's, regenerated with an added f projector that was set by agreement with VASP.", "Pr's filled 4f level can really lie above the anions' bands, and narrow the gap greatly.", "The gap in r²SCAN is usually too narrow, unless a real 4f level lies inside it."], "caution": "Some of these results are doubtful; see the notes after them.", "values": {"electron_mass_mₑ": 3.1, "electron_masses_by_direction_mₑ": {"at 18° from [101]": 1.7, "at 17° from [10−1]": 4.7, "along b": 5.5}, "electron_density_of_states_mass_mₑ": 7.5, "effective_density_of_conduction_states_at_300_K_per_cm3": 5.1e+20, "conduction_bottom_at": "near k = (0.24, 0, −0.19)", "distance_to_the_next_conduction_band_eV": 0.0, "hole_mass_mₑ": 5.3, "hole_masses_by_direction_mₑ": {"at 3° from the normal to the bc plane": 2.9, "along b": 6.2, "at 3° from c": 17}, "hole_density_of_states_mass_mₑ": 7.2, "effective_density_of_valence_states_at_300_K_per_cm3": 4.8e+20, "valence_top_at": "near k = (0.89, 0, 0.33)", "distance_to_the_next_valence_band_eV": 0.0}, "structure": {"cell": {"a": 14.004, "b": 4.737, "c": 14.065, "beta": 91.03}, "sites": [["Pr", "8f", 0.058, 0.0269, 0.3708], ["Pr", "8f", 0.2214, 0.0237, 0.128], ["B", "8f", 0.0922, 0.4831, 0.2153], ["B", "8f", 0.0942, 0.4496, 0.528], ["O", "4e", 0, 0.3618, 0.25], ["O", "8f", 0.0806, 0.1648, 0.5376], ["O", "8f", 0.0875, 0.3786, 0.1079], ["O", "8f", 0.0999, 0.2213, 0.7255], ["O", "8f", 0.1121, 0.444, 0.9399], ["O", "8f", 0.1698, 0.3206, 0.2575], ["F", "8f", 0.23, 0.0217, 0.4246]], "relaxed_in": "r²SCAN", "starting_structure": "a calculated one from the Materials Project"}, "ground_state": {"method": "r²SCAN", "program": "our DFT code", "energy_above_hull_meV_per_atom": 1, "magnetic_order_without_4f_moments": "none"}, "notes_on_the_results": {"notes": ["HSE06 puts the conduction bottom near k = (0.23, 0.26, 0), so the electrons' masses may differ from these.", "HSE06 puts the valence top at zone-boundary point k = (1, 0, 0), so the holes' masses may differ from these."], "on_the_method": {"known_error": "We have no test on bands as narrow as its electrons' and holes', whose masses depend strongly on the functional, and whose real carriers often hop as small polarons."}}, "run_times": {"this_property": ["Our DFT code, r²SCAN single point with band energies, 7 runs (42 atoms, 24 k-points): from 10 s (bands at 2 k-points) to 78 s (bands at 320 k-points) on 16 vCPUs (AMD EPYC), summing to 5.1 min.", "BoltzTraP2, band interpolation and Boltzmann transport (42 atoms, 11 bands, 667 irreducible k-points): 16 s on 4 vCPUs (AMD EPYC).", "Together these used 83 vCPU-minutes."]}}